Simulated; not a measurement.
{"formula": "CaPd2GaGe", "space_group": "P4/nmm", "property": "optical response and colour of a metal", "method": {"name": "r²SCAN", "program": "dft", "known_error": "In our tests on 21 metals, its reflectance near 633 nm missed the measured one by 4 percentage points in the median, but by 19 to 28 in copper, TiN and AuAl₂, and in an earlier test by 38 in VN."}, "notes": ["The spectrum is that of independent particles, without local fields or spin–orbit coupling. The free electrons' damping isn't calculated, but taken as 0.1 eV. The transitions between bands are smeared by 0.1 eV, and their lifetimes, which would smooth peaks and dips, are left out.", "A reflectance is a flat surface's at normal incidence, and the colour is that of its mirror reflection in daylight. They and ε are means over polarisations. The film is free-standing and has that mean ε, and the sunlight is AM1.5G. The sphere is far smaller than the wavelength, and a value for a range is a mean over photon energy. The dip is the lowest clear local minimum from 390 to 750 nm, and its place is only rough.", "The lowest plasmon is taken as the first energy at which ε₁ rises through zero with an ε₂ under 2, or under 5 if that zero is sharp. The strongest peak of energy loss can lie far higher. Over 8 eV ε₁ often grazes zero, so the plasmon can be many eV wide, and another zero could have counted. Its energy hasn't been tested against measurement."], "values": {"unscreened_plasma_energy_of_free_electrons_eV": 5.61, "least_unscreened_plasma_energy_over_polarisations_eV": 4.91, "polarisation_of_plasmon_and_onset": "across c", "lowest_plasmon_eV": 13.09, "interband_onset_eV": null, "reflectance_percent": {"450 nm": 53, "550 nm": 68, "633 nm": 72, "650 nm": 73}, "permittivity_at_633_nm": {"ε1": -11, "ε2": 9.2}, "dip_in_reflectance": {"wavelength_nm": 390, "reflectance_percent": 32}, "interband_ε2": {"0.5 eV": 88, "0.75 eV": 45, "1 eV": 25, "1.25 eV": 19, "1.5 eV": 18, "2 eV": 8.6, "3 eV": 4.6, "5 eV": 5.9}, "plasmonic_quality_−ε1/ε2_at_633_nm": 1.2, "colour_CIELAB": {"L*": 86, "a*": -3, "b*": 13, "C*": 13}, "sunlight_absorbed_by_an_opaque_piece_percent": 28, "daylight_through_a_10_nm_film_percent": 44, "width_of_hyperbolic_range_eV": 0.0, "absorption_of_a_small_sphere_in_water_um2_per_um3": {"400 to 700 nm": 37, "700 to 1350 nm": 3.9}, "mean_interband_ε2_from_800_to_2500_nm": 34}, "structure": {"origin_choice": 2, "cell": {"a": 4.225, "c": 10.486}, "sites": [["Ca", "2c", 0.25, 0.25, 0.2466], ["Pd", "2a", 0.75, 0.25, 0], ["Pd", "2c", 0.25, 0.25, 0.6357], ["Ga", "2b", 0.75, 0.25, 0.5], ["Ge", "2c", 0.25, 0.25, 0.871]], "relaxed_in": "r²SCAN", "starting_structure": "a calculated one from the Open Quantum Materials Database"}, "ground_state": {"method": "r²SCAN", "program": "dft", "energy_above_hull_meV_per_atom": 26, "magnetic_order": "none"}, "notes_on_the_results": {"notes": ["The free electrons' plasma energy is 5.61 eV (5.9 across c and 4.9 along c). The plasmon is given for light polarised across c, where the crystal conducts best. That polarisation's ε₁ first rises through zero at 4.00 eV, but with an ε₂ of 5.0 that is too damped to count as a plasmon. With such a loss a zero counts only if its width is under a fifth of its energy, and this one's width is more than that energy. The lowest zero that is sharp, or has little loss, is the plasmon at 13.09 eV. By axis, the lowest plasmons are: none under 8 eV (a zero at 4.00 eV is too damped) across c and 3.07 eV along c.", "Up to 8 eV, the mean ε₂ of the transitions between bands has a local peak of 6.2 at 4.6 eV. For light polarised across c, the ε₂ of the transitions between bands is already over 1 at 0.3 eV, the lowest energy that is looked at, so no onset is given. A clear window, in which it stays under 1 just above the plasmon, is looked for only where the plasmon lies under 5 eV.", "At 633 nm, by axis, ε is −9.1 + 10i across c and −16 + 7.5i along c. Depending on the polarisation, it reflects 66% across c and 82% along c, a contrast of 16 points.", "Between 0.5 and 5 eV, a small sphere of it in water absorbs with its most prominent peak at 2.80 eV, where its cross-section for each volume is 74 μm² per μm³ and ε is −3.2 + 2.4i for the polarisation that absorbs most. The sphere's plasmon needs ε₁ near −3.5 and a small ε₂.", "From 4.75 eV to 6.33 eV, ε₁ is negative for one polarisation and positive for another, and that is the widest of several such stretches. But to count as hyperbolic it has to be larger in size than ε₂ in both, and no such range is 0.05 eV wide. Within that stretch it comes nearest at 6.12 eV, where ε is 0.45 + 4.8i across c and −0.96 + 3.7i along c."]}, "run_times": {"this_property": ["r²SCAN single point with independent-particle optics (10 atoms, 300 k-points, 75-point k-mesh for the optics, 163 bands, k·p interpolation between the k-points): 87 s on 4 vCPUs (AMD EPYC)."]}}